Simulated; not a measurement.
{"formula": "CaGa2P2", "space_group": "P6_3/mmc", "property": "point defect", "of": {"defect": "P vacancy"}, "method": {"name": "r²SCAN supercell at one k-point, searched from several starting structures in PBEsol, corrected for its size, and set against HSE06's band edges", "program": "VASP 6.6.1, with our DFT code for the band edges and the permittivity, and pydefect 0.10.1 for the correction", "known_error": "This sort of defect wasn't checked systematically, but donors' levels deeper than 0.1 eV were 0.4 eV from measured ones on average, and anion vacancies' 0.6 eV; formation energies were 0.5 eV off for Schottky and Frenkel pairs, nearly all in halides, and a like calculation of neutral oxygen vacancies was 0.8 eV off."}, "notes": ["Charges from +3 to −3 were calculated, in a supercell of 70 atoms whose images lie 10.2 Å apart. There, at one mean-value k-point, away from Γ, VASP relaxed 16 defect structures with PBEsol, and then, with r²SCAN, the best at each charge that the defect held. A relaxation stops, often at its first step in the second functional, once it is predicted to gain under 4 meV more in the first or 8 meV in the second, and that gain is counted. One that runs out of steps may have up to 50 meV left. The size correction (after Kumagai and Oba) uses a static permittivity of 15.1 to 18.1 by axis."], "caution": "Some of these results are doubtful; see the notes after them.", "structure": {"cell": {"a": 3.84, "c": 16.398}, "sites": [["Ca", "2a", 0, 0, 0], ["Ga", "4f", "1/3", "2/3", 0.1754], ["P", "4f", "1/3", "2/3", 0.6155]], "relaxed_in": "r²SCAN", "starting_structure": "a calculated one from the Materials Project"}, "values": {"host_band_gap_eV": 0.76, "stable_charges": null, "transition_levels": [{"charges": "-2/-3", "above_valence_band_eV": null, "below_conduction_band_eV": null}], "formation_energy_with_fermi_level_at_valence_band_top_eV": {"-2": null, "-3": 3.54}, "formation_energy_with_fermi_level_in_mid_gap_eV": null, "growth_for_these_energies": {"favours_the_defect": "most", "chemical_potentials_from_elements_at_0_K_eV": {"P": -1.09}, "in_equilibrium_with": ["solid CaGa₄ from the Materials Project", "solid Ca₃GaP₃ (structure by analogy)"]}, "opposite_growth": {"chemical_potentials_from_elements_at_0_K_eV": {"P": -0.72}, "in_equilibrium_with": ["solid GaP from the Materials Project", "solid Ca₃Ga₂P₄ from the Materials Project"], "adds_to_formation_energy_eV": 0.37}}, "ground_state": {"method": "r²SCAN", "program": "our DFT code", "energy_above_hull_meV_per_atom": 0, "magnetic_order": "none"}, "notes_on_the_results": {"notes": ["Aligned by the mean electrostatic potential, HSE06's valence-band top lies 0.16 eV below r²SCAN's, and its conduction-band bottom 0.15 eV above r²SCAN's, whose gap is 0.45 eV with the supercell's settings. Unless it is said below, a deep level stays put while those edges move, so its depth changes by that edge's shift.", "The level (−2/−3) isn't settled: at a charge of −2, its hole might trap itself in so polar a crystal, and no distortion that would trap it was calculated. Whatever that state's energy, the charges −1 and −3 cross 0.59 eV above the valence-band top and 0.17 eV below the conduction-band bottom.", "At a charge of 0, with one unpaired electron and 31% of the atoms' spin on one Ga, its 3 nearest Ga (at first 2.43 Å away) move about 0.25 Å inwards, and its 3 nearest Ca (at first 2.92 Å away) move about 0.05 Å outwards. At a charge of −1, its 3 nearest Ga (at first 2.43 Å away) move about 0.4 Å inwards, and its 3 nearest Ca (at first 2.92 Å away) move by under 0.05 Å on average. At a charge of −3, its 3 nearest Ga (at first 2.43 Å away) move about 0.5 Å inwards, and its 3 nearest Ca (at first 2.92 Å away) move about 0.1 Å inwards.", "These further numbers aren't settled. A state at a charge of −2 isn't counted, since a carrier might trap itself more deeply. If it is counted, then by r²SCAN's own states, at +1, 0, −1, −2 and −3, (−1/−2) lies 0.25 eV below the conduction-band bottom, and (−2/−3) lies 0.09 eV below the conduction-band bottom.", "Whether a charge more positive than −2 is stable isn't known, since that turns on an energy that this method can't give.", "These numbers aren't settled, and are only for information. The charges that came out stable are 0, −1 and −3. With the Fermi level at the valence-band top, the formation energy came out at 2.41 eV at a charge of +1, 2.31 eV at 0, 2.37 eV at −1 and 3.45 eV or less at −2. A bound isn't a run's energy, but that of the next charge with a weakly bound carrier added. Counted from the valence-band top, the runs put the level (0/−1) at 0.06 eV and the level (−1/−3) at 0.59 eV. In mid-gap the formation energy came out at 1.99 eV.", "The remaining notes are on the crystal's structure and ground state.", "In r²SCAN, a gap as narrow as this crystal's is often half the real one, or less."]}, "run_times": {"this_property": ["Our DFT code, r²SCAN single point (10 atoms, 72 k-points): 7 s on 4 vCPUs (Intel Xeon Platinum 8488C).", "Our DFT code, HSE06 single point with band energies (10 atoms, 98 k-points, bands at 1 k-point): 38 s on 16 vCPUs (Intel Xeon).", "Our DFT code, r²SCAN single point with band energies (10 atoms, 128 k-points, bands at 4 k-points): 11 s on 4 vCPUs (Intel Xeon Platinum 8259CL).", "Our DFT code, r²SCAN DFPT Γ-point phonons, permittivity and Born charges with their ground state (10 atoms, 128 k-points, 784-point k-mesh for the density and further k-points of its own for the field's response): 45 s on 16 vCPUs (AMD EPYC).", "pydefect, finite-size charge corrections, 32 runs: 2 to 4 s each on 4 vCPUs, summing to 89 s.", "Its runs, timed or not, include those on the perfect crystal, and any on an element, but not those behind its hull of competing phases."]}}